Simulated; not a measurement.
{"material": "amorphous Al₇₇P₁₅La₈ oxide", "family": "silicate glasses and oxynitrides", "design": {"base": "Al", "second": "P", "second_percent": 15, "third": "La", "third_percent": 8, "fourth": null, "fourth_percent": 0, "nitrogen": 0}, "nominal_atomic_percent": {"Al": 29.06, "La": 3.02, "O": 62.26, "P": 5.66}, "method": "One cell of this glass, which learned potentials quenched from the melt and DFT then relaxed. One cell's values scatter about the glass's. Springs kept the hot anions from pairing. So fast a quench leaves more disorder than a real glass has, and the composition may really crystallise or unmix. VASP then calculated the cells in r²SCAN+rVV10 at one k-point, without spin. A cell counts as relaxed if no force is over 0.15 eV/Å. A learned potential proposes how the ions follow a strain or a field, and directions in which it slides are pinned. That can leave one cell's modulus a fifth too high. The moduli are Voigt's averages, an upper bound. Neighbours are counted within 1.32 times the cation's usual distance to its three nearest anions, and their means are over the cations. The mean bond length averages each kind of bond's median. The formation energy is from the elements' crystals and molecules, whose runs had their own cutoff and k-meshes, with no correction. ε∞ and the Born charges are plain r²SCAN's. The spectrum is VASP's r²SCAN+U, with a U of 3 eV on La's 4f shell, in Dudarev's form. It is of independent electrons on a 2×2×2 mesh, with the empty bands raised by HSE06's shift from r²SCAN+U's levels. Tauc's line is fitted where α is 30,000 to 200,000 per cm, and no gap is given where it ends well below the cells' lowest transitions. The index is at 633 nm, from ε∞ in a finite field, with that spectrum's dispersion.", "check_against_measurements": {"summary": "Against measurements on dense films and bulk glasses of oxides and oxynitrides, this method's mean error, and its root-mean-square error in a change, were: density 1% low and 5% (45 cases); Young's modulus 18% low and 21% (29 cases); index 1% high and 3% (34 cases); dielectric constant κ 3% low and 37% (76 cases); Tauc gap 13% low and 23% (31 cases, and 1 with no value). Over amorphous materials of all sorts, they were 1% high and 2% for 50 bond lengths, and 1% high and 13% for 53 coordination numbers. No formation energy or thermal conductivity was compared. Those cases had no U on La, so the Tauc gap and the index with it haven't been compared with measurements.", "properties": {"density": {"bar": "met", "least_change_taken_as_resolved": "12%"}, "Young's modulus": {"bar": "missed, with an error in a change of 21% (23% among films), against a bar of 11% and 64% for predicting no change", "least_change_taken_as_resolved": "26%"}, "refractive index": {"bar": "missed, with an error in a change of 4.1% among films, against a bar of 3.5% and 19% for predicting no change", "least_change_taken_as_resolved": "7%"}, "dielectric constant κ": {"bar": "missed, with an error in a change of 37% (45% among films), against a bar of 15% and 90% for predicting no change", "least_change_taken_as_resolved": "57%"}, "Tauc gap": {"bar": "missed, with an error in a change of 23%, against a bar of 9% and 39% for predicting no change", "least_change_taken_as_resolved": "26%"}, "mean bond length": {"bar": "missed, with an error in a change of 2.7% among films, against a bar of 2% and 22% for predicting no change", "least_change_taken_as_resolved": "4%"}, "mean coordination number": {"bar": "missed, with an error in a change of 13% (15% among films), against a bar of 10% and 69% for predicting no change", "least_change_taken_as_resolved": "17%"}}}, "atoms_in_the_cell": {"Al": 29, "La": 3, "O": 63, "P": 6}, "density_g_per_cm3": 3.235, "youngs_modulus_gpa": 96.393, "mean_coordination": 4.658, "mean_bond_length_angstrom": 1.854, "formation_energy_ev_per_atom": -3.12, "static_dielectric_constant": 7.963, "refractive_index": 1.647, "tauc_gap_ev": 6.158, "bulk_modulus_gpa": 61.141, "shear_modulus_gpa": 38.955, "electronic_dielectric_constant": 2.673, "hse06_gap_between_levels_at_gamma_ev": 5.351, "failures": [], "structure_from_the_learned_potential": {"cubic_cell_side_angstrom": 10.722, "positions_angstrom": {"Al": [[5.702, 4.065, 2.02], [6.709, 3.272, 4.524], [9.81, 8.607, 0.138], [9.006, 9.522, 3.235], [7.875, 3.761, 7.738], [1.179, 7.119, 6.555], [2.83, 4.556, 2.14], [2.312, 2.628, 7.484], [1.531, 2.173, 0.333], [10.203, 3.097, 8.961], [2.147, 8.061, 10.341], [4.198, 3.985, 5.035], [7.466, 10.229, 1.15], [6.266, 6.333, 3.655], [0.102, 10.695, 8.96], [5.201, 8.758, 9.984], [9.265, 3.022, 5.501], [7.963, 1.528, 2.764], [1.47, 4.59, 4.976], [7.023, 2.267, 10.45], [3.836, 6.521, 8.183], [2.319, 1.45, 5.118], [7.652, 8.339, 5.815], [4.641, 1.726, 3.168], [7.811, 9.414, 8.789], [9.012, 6.781, 8.248], [2.256, 9.911, 7.277], [0.66, 5.33, 0.652], [0.968, 5.419, 8.672]], "La": [[8.0, 5.334, 0.046], [1.591, 7.996, 3.244], [9.457, 5.792, 3.61]], "O": [[5.116, 2.48, 4.931], [4.855, 0.624, 1.688], [4.624, 7.368, 6.832], [3.691, 7.822, 9.362], [9.426, 9.882, 9.623], [9.791, 5.532, 1.449], [4.674, 5.176, 8.977], [7.503, 7.069, 4.643], [0.755, 1.537, 4.322], [7.034, 5.47, 2.319], [3.09, 1.492, 0.044], [1.543, 9.654, 8.889], [4.012, 9.832, 7.096], [6.382, 3.709, 0.454], [1.173, 3.674, 8.221], [2.281, 6.092, 7.534], [3.382, 0.844, 3.977], [5.599, 7.467, 0.501], [5.54, 1.336, 10.103], [5.002, 7.398, 2.968], [3.233, 7.846, 1.25], [10.318, 0.012, 7.211], [8.787, 9.084, 1.473], [7.398, 10.455, 2.971], [7.647, 3.82, 5.93], [8.813, 9.633, 5.381], [0.396, 1.632, 9.68], [3.809, 2.875, 8.306], [5.931, 8.868, 8.321], [9.664, 0.513, 3.026], [10.406, 4.675, 9.828], [10.564, 4.05, 4.891], [1.629, 8.73, 6.165], [4.304, 5.538, 1.483], [7.859, 10.71, 7.514], [1.763, 3.858, 0.763], [2.924, 4.708, 3.982], [8.373, 2.936, 9.483], [5.615, 4.775, 4.162], [6.074, 9.113, 5.849], [6.201, 3.305, 8.194], [8.227, 8.123, 7.465], [7.866, 1.242, 0.949], [0.717, 1.683, 1.796], [0.753, 8.562, 0.59], [8.977, 7.38, 9.904], [4.119, 10.044, 10.446], [1.525, 5.852, 2.185], [10.01, 8.099, 3.574], [8.855, 1.289, 5.597], [9.531, 3.115, 7.323], [2.126, 0.953, 6.85], [7.985, 5.416, 8.305], [8.452, 2.94, 3.793], [10.61, 6.517, 7.631], [1.043, 6.309, 5.028], [4.082, 3.236, 2.287], [6.352, 2.452, 2.857], [2.454, 3.2, 5.778], [1.523, 6.359, 10.096], [1.183, 10.213, 2.927], [4.607, 4.6, 6.655], [6.849, 9.578, 10.348]], "P": [[4.528, 7.077, 1.526], [5.112, 8.81, 6.98], [8.976, 0.081, 6.465], [0.478, 0.803, 3.003], [4.849, 3.961, 8.038], [4.409, 0.742, 0.231]]}}, "structure_relaxed_by_dft": {"cubic_cell_side_angstrom": 10.709, "positions_angstrom": {"Al": [[5.688, 4.06, 2.013], [6.706, 3.272, 4.514], [9.805, 8.598, 0.14], [8.997, 9.511, 3.24], [7.864, 3.761, 7.723], [1.176, 7.112, 6.541], [2.823, 4.539, 2.141], [2.305, 2.619, 7.49], [1.524, 2.17, 0.332], [10.187, 3.093, 8.95], [2.148, 8.05, 10.324], [4.195, 3.976, 5.034], [7.463, 10.219, 1.15], [6.257, 6.324, 3.653], [0.101, 10.682, 8.947], [5.193, 8.742, 9.968], [9.256, 3.018, 5.495], [7.956, 1.529, 2.757], [1.472, 4.584, 4.981], [7.007, 2.261, 10.426], [3.832, 6.51, 8.162], [2.315, 1.451, 5.119], [7.653, 8.33, 5.805], [4.64, 1.718, 3.167], [7.797, 9.413, 8.784], [9.0, 6.782, 8.243], [2.265, 9.898, 7.27], [0.661, 5.326, 0.65], [0.964, 5.412, 8.66]], "La": [[7.99, 5.324, 0.043], [1.589, 7.986, 3.224], [9.437, 5.762, 3.609]], "O": [[5.116, 2.474, 4.926], [4.852, 0.626, 1.684], [4.623, 7.365, 6.817], [3.683, 7.815, 9.337], [9.412, 9.871, 9.613], [9.785, 5.534, 1.447], [4.661, 5.168, 8.97], [7.492, 7.056, 4.641], [0.752, 1.548, 4.319], [7.023, 5.459, 2.316], [3.08, 1.481, 0.053], [1.539, 9.638, 8.876], [4.017, 9.825, 7.078], [6.366, 3.7, 0.448], [1.167, 3.671, 8.215], [2.277, 6.077, 7.512], [3.371, 0.848, 3.967], [5.589, 7.433, 0.475], [5.519, 1.339, 10.086], [5.004, 7.387, 2.946], [3.233, 7.822, 1.238], [10.298, 0.02, 7.203], [8.788, 9.083, 1.474], [7.388, 10.447, 2.968], [7.639, 3.823, 5.918], [8.807, 9.629, 5.379], [0.394, 1.625, 9.671], [3.806, 2.869, 8.299], [5.929, 8.854, 8.312], [9.646, 0.522, 3.031], [10.391, 4.67, 9.821], [10.556, 4.043, 4.893], [1.646, 8.717, 6.158], [4.301, 5.519, 1.485], [7.842, 10.707, 7.511], [1.76, 3.853, 0.762], [2.921, 4.691, 3.982], [8.364, 2.929, 9.471], [5.605, 4.771, 4.157], [6.078, 9.112, 5.843], [6.195, 3.302, 8.184], [8.225, 8.128, 7.46], [7.854, 1.245, 0.942], [0.716, 1.678, 1.796], [0.761, 8.554, 0.594], [8.977, 7.37, 9.898], [4.113, 10.027, 10.441], [1.529, 5.843, 2.181], [9.99, 8.081, 3.577], [8.829, 1.292, 5.592], [9.517, 3.108, 7.313], [2.123, 0.948, 6.85], [7.971, 5.418, 8.286], [8.45, 2.946, 3.781], [10.597, 6.515, 7.622], [1.04, 6.3, 5.015], [4.074, 3.222, 2.285], [6.349, 2.455, 2.852], [2.452, 3.192, 5.782], [1.52, 6.353, 10.081], [1.165, 10.203, 2.942], [4.603, 4.593, 6.65], [6.839, 9.564, 10.345]], "P": [[4.526, 7.056, 1.511], [5.116, 8.806, 6.969], [8.957, 0.089, 6.462], [0.469, 0.809, 3.006], [4.843, 3.954, 8.032], [4.398, 0.737, 0.231]]}}, "run_times": ["melt and quench on the learned potential PET-MAD-S 1.6 (with VASP's single points, to correct its pressure), 6 runs (100 to 101 atoms): 6,275 to 7,086 s each on 4 vCPUs (AMD EPYC).", "r²SCAN+rVV10 relaxation in VASP, 6 runs (100 to 101 atoms): 210 to 401 s each on 16 vCPUs (AMD EPYC, Intel Xeon).", "r²SCAN response to a field in VASP, 4 runs (100 to 101 atoms): 543 to 1,427 s each on 16 vCPUs (AMD EPYC, Intel Xeon).", "r²SCAN+rVV10 force constants in VASP, 4 runs (100 to 101 atoms): 455 to 815 s each on 16 vCPUs (AMD EPYC).", "r²SCAN+rVV10 elastic constants in VASP, 6 runs (100 to 101 atoms): 555 to 1,708 s each on 16 vCPUs (AMD EPYC).", "HSE06 levels in VASP, 4 runs (100 to 101 atoms): 138 to 221 s each on 16 vCPUs (AMD EPYC, Intel Xeon).", "r²SCAN+U levels in VASP, 4 runs (100 to 101 atoms): 104 to 139 s each on 4 vCPUs (AMD EPYC, Intel Xeon).", "r²SCAN+U optical spectrum in VASP, 4 runs (100 to 101 atoms): 528 to 714 s each on 16 vCPUs (AMD EPYC, Intel Xeon)."]}